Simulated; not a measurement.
{"material": "amorphous SiO₂/largely crystalline HfO₂ with an oxide layer of 50% Al and 50% Ba", "family": "dipole layers between amorphous silica and largely crystalline hafnia", "design": {"dopant": "Ba", "codopant": "Al", "share": 50}, "added_cations_1e14_per_cm2": {"Al": 3.63, "Ba": 3.63}, "method": "Learned potentials made this structure. NEP89 quenched the two films, and PET-MAD relaxed them, and then, with every mass set to 25 u, melted the middle of the stack at 5000 K, held it at 3200 K for 4.5 ps, cooled it to 1400 K in 9 ps and then to 100 K, and relaxed it. r²SCAN at 500 eV (PAW, Γ point, dipole correction) then relaxed it for up to 12 steps, towards 0.12 eV/Å. Atoms tagged 0 stayed where the potentials put them, and those tagged 2 moved as one body. The undoped stacks' and crystalline oxides' values were calculated beforehand in the DFT code, with the same PAW files. A threshold shift is the vacuum step of a blank, which is the same stack with a layer of HfO₂, less this stack's.", "check_against_measurements": "This method missed its check: for six elements, differences between mean shifts were 0.32 V off, where 0.25 was allowed and predicting no change gives 0.44. That supports a large change's direction, and not its size. The other quantities are unchecked. Measured with Al alone, in other stacks: +40 mV for each 10¹⁴/cm² (Suarez-Segovia et al., IEEE Electron Device Letters), and +0.12 V for 0.56 nm of its oxide (Zheng et al., IEEE Transactions on Electron Devices, 2022). No measured shift was compared for Ba.", "limits": "There is no silicon channel, gate metal or fixed charge, and the layer was put at the interface by hand. The potentials have no explicit long-range electrostatics. PET-MAD's energies favour large dipoles more than r²SCAN's do, so it probably exaggerates differences between layers. The slab's free faces can set its gap. The melt's height is fixed by an assumed volume for each oxide, which the added thickness mostly repeats.", "note": "This is one small glass. Its step scatters from glass to glass by 0.6 to 1.2 V, depending on the layer, so only the mean of many is a prediction. A state's shares are as the DFT code divides it among the atoms, and another division would give other shares.", "zero_of_the_shifts": "The blank only adds HfO₂ to HfO₂, which should shift nothing, yet its vacuum step lies 0.26 ± 0.05 V from that of the stack with no layer, for an unknown cause. So the zero of these shifts is unsure by about that much, and those from the blank were mostly more negative than the measured ones.", "threshold_shift_of_all_cells_V": {"mean": -0.695, "standard_error": 0.081, "cells": 128, "mean_from_the_stack_with_no_layer": -0.43}, "r2SCAN": {"vacuum_step_hafnia_less_silica_eV": 1.462, "slab_gap_eV": 2.518, "highest_filled_state_shares": {"O": 0.94, "Si": 0.0, "Hf": 0.06, "Ba": 0.0, "Al": 0.0}, "lowest_empty_state_shares": {"O": 0.72, "Si": 0.26, "Hf": 0.0, "Ba": 0.01, "Al": 0.0}, "threshold_shift_V": -2.236, "largest_force_left_eV_per_angstrom": 0.112, "dopants": {"Al": {"effective_coordination_number": 3.79, "oxygen_bond_angstrom": 1.764, "share_of_its_oxygens_on_Si": 0.2, "share_of_its_oxygens_on_Hf": 0.73}, "Ba": {"effective_coordination_number": 5.56, "oxygen_bond_angstrom": 2.716, "share_of_its_oxygens_on_Si": 0.52, "share_of_its_oxygens_on_Hf": 0.48}}, "Si_O_Si_bridges": 44, "oxygens_on_one_Si": 7, "O_O_bonds": 0}, "structure_from_the_learned_potentials": {"cell_angstrom": [10.5, 10.5, 29.0], "elements": "O O O O O O Si O O O O Si O Si O O O O O O Si Si O O O Si O O Si Si O O Si O O O Si Si O O O Si O Si O Si O O O O O Si Si Si O O Si Si O Si O Si O Si O O O Si O O O Si O O O Hf O O O Hf Hf Hf O O O Hf Hf O O O O O O O O O O O Hf O O Hf O Hf O Hf O O Hf Hf O O Hf O O Hf Hf Hf O O O O O Hf Hf Hf O O O O O O Hf O O O Hf Hf O O Hf Hf O O O O Ba O O Ba Ba O Ba O O O Al Al O Al O Al", "tags": "100011010110110101000100011010111101001101001011100110001101101100100010121122221211212212122221111112212112212121122112222121111212211211122212111111111111111111", "positions_angstrom": [[1.315, 7.31, 12.389], [0.661, 9.747, 8.136], [6.392, 0.08, 5.871], [7.056, 6.276, 7.761], [9.337, 1.437, 11.884], [6.57, 4.406, 9.594], [3.548, 4.322, 8.383], [1.306, 1.228, 13.056], [1.014, 5.761, 5.513], [1.891, 8.951, 10.421], [6.277, 8.085, 12.815], [2.032, 4.522, 5.812], [4.52, 6.793, 11.418], [6.666, 9.366, 9.931], [0.21, 8.219, 6.018], [8.686, 2.128, 9.433], [8.786, 9.761, 6.861], [3.557, 5.336, 9.609], [6.623, 9.384, 8.285], [3.448, 2.837, 9.03], [7.683, 5.137, 8.692], [4.852, 8.274, 11.934], [4.848, 4.446, 7.413], [6.923, 8.059, 5.936], [3.56, 4.6, 5.16], [10.219, 6.356, 9.507], [4.936, 4.145, 11.584], [0.083, 6.417, 7.924], [1.581, 10.176, 9.405], [8.781, 2.547, 7.885], [7.358, 8.012, 10.502], [2.621, 5.052, 12.12], [0.625, 8.4, 11.332], [3.66, 8.854, 12.805], [0.452, 0.403, 5.758], [0.285, 4.962, 13.288], [10.4, 6.648, 6.314], [6.131, 1.59, 6.438], [0.696, 5.52, 10.508], [8.954, 7.322, 12.625], [1.228, 3.154, 5.363], [1.058, 5.607, 12.111], [7.602, 1.926, 6.998], [0.953, 1.858, 6.324], [10.182, 7.83, 10.158], [5.069, 4.354, 5.807], [8.755, 5.736, 9.723], [5.176, 9.309, 10.686], [7.152, 2.794, 11.532], [2.431, 1.623, 6.933], [10.278, 2.245, 7.378], [0.301, 0.719, 11.929], [8.113, 1.636, 10.854], [3.51, 1.493, 8.126], [5.62, 2.829, 5.486], [5.017, 1.381, 7.592], [7.568, 7.217, 11.953], [6.531, 4.274, 11.213], [8.871, 6.285, 5.828], [3.892, 5.345, 11.182], [0.971, 0.845, 10.389], [7.275, 6.494, 6.169], [7.056, 5.632, 11.893], [6.291, 8.931, 14.608], [2.263, 4.556, 7.424], [8.531, 4.134, 7.753], [7.27, 0.268, 10.546], [10.399, 9.663, 6.69], [6.222, 5.468, 5.414], [3.064, 0.186, 8.935], [10.486, 9.632, 12.109], [7.186, 9.444, 6.75], [9.211, 6.705, 18.089], [4.052, 10.285, 23.828], [4.162, 9.325, 20.144], [9.141, 7.994, 19.646], [9.289, 2.639, 21.826], [7.548, 7.845, 23.782], [7.554, 10.288, 23.83], [5.8, 3.886, 23.41], [5.748, 2.758, 19.654], [7.551, 1.228, 22.305], [0.57, 7.043, 20.038], [6.226, 3.689, 17.943], [4.05, 2.592, 23.777], [0.538, 0.536, 18.288], [4.055, 6.472, 22.304], [9.302, 0.108, 22.016], [3.775, 0.359, 16.317], [4.049, 5.036, 23.836], [0.421, 1.514, 20.1], [2.295, 2.632, 21.825], [0.555, 5.032, 23.84], [9.296, 7.886, 21.825], [5.804, 0.109, 22.013], [7.486, 6.721, 20.128], [8.935, 1.396, 18.157], [4.538, 5.005, 16.081], [2.484, 2.928, 19.782], [9.245, 4.152, 18.224], [0.87, 4.108, 19.554], [5.804, 9.138, 23.402], [5.797, 2.636, 21.822], [5.64, 7.92, 19.588], [7.55, 5.037, 23.84], [0.477, 5.555, 18.217], [2.313, 6.615, 17.957], [0.545, 2.59, 23.781], [9.298, 3.887, 23.415], [3.899, 0.094, 18.518], [5.803, 5.357, 22.02], [6.06, 2.517, 15.432], [7.551, 6.476, 22.31], [4.072, 6.713, 20.222], [7.474, 3.978, 20.032], [2.305, 9.134, 23.403], [0.555, 6.47, 22.308], [9.18, 2.834, 19.717], [4.119, 3.931, 19.628], [2.311, 7.881, 21.818], [7.544, 2.594, 23.783], [4.059, 7.843, 23.776], [9.303, 5.36, 22.028], [2.552, 7.902, 19.588], [4.051, 1.223, 22.303], [4.17, 6.902, 16.638], [1.984, 9.659, 18.657], [5.728, 10.407, 14.221], [0.659, 1.132, 16.277], [0.56, 7.84, 23.774], [9.892, 9.485, 18.677], [2.303, 5.354, 22.018], [9.302, 9.139, 23.408], [7.588, 1.439, 20.24], [0.497, 4.922, 16.387], [0.553, 10.281, 23.833], [7.477, 5.319, 18.383], [2.09, 0.555, 15.082], [1.591, 9.258, 14.626], [2.3, 0.106, 22.014], [0.55, 1.222, 22.307], [2.301, 3.886, 23.41], [5.872, 6.574, 18.017], [5.804, 7.885, 21.818], [7.772, 8.81, 15.055], [7.34, 9.191, 19.276], [3.973, 1.252, 11.904], [4.284, 8.512, 17.962], [4.057, 1.44, 20.202], [9.434, 6.982, 15.164], [9.103, 2.982, 15.908], [5.858, 0.936, 18.37], [2.396, 4.238, 14.922], [5.197, 8.008, 15.31], [2.412, 1.662, 18.254], [7.508, 5.021, 16.22], [5.989, 4.064, 16.242], [7.515, 0.384, 18.812], [3.585, 1.754, 14.231], [2.498, 8.021, 13.873], [2.818, 6.778, 14.977], [4.984, 1.176, 15.232]]}, "structure_after_r2SCAN": {"cell_angstrom": [10.5, 10.5, 29.0], "elements": "O O O O O O Si O O O O Si O Si O O O O O O Si Si O O O Si O O Si Si O O Si O O O Si Si O O O Si O Si O Si O O O O O Si Si Si O O Si Si O Si O Si O Si O O O Si O O O Si O O O Hf O O O Hf Hf Hf O O O Hf Hf O O O O O O O O O O O Hf O O Hf O Hf O Hf O O Hf Hf O O Hf O O Hf Hf Hf O O O O O Hf Hf Hf O O O O O O Hf O O O Hf Hf O O Hf Hf O O O O Ba O O Ba Ba O Ba O O O Al Al O Al O Al", "tags": "100011010110110101000100011010111101001101001011100110001101101100100010121122221211212212122221111112212112212121122112222121111212211211122212111111111111111111", "positions_angstrom": [[1.279, 7.288, 12.335], [0.661, 9.747, 8.136], [6.392, 0.08, 5.871], [7.056, 6.276, 7.761], [9.351, 1.485, 11.858], [6.567, 4.404, 9.58], [3.548, 4.322, 8.383], [1.354, 1.248, 12.937], [1.014, 5.761, 5.513], [1.846, 8.954, 10.428], [6.324, 8.082, 12.7], [2.032, 4.522, 5.812], [4.544, 6.786, 11.367], [6.688, 9.346, 9.919], [0.21, 8.219, 6.018], [8.662, 2.115, 9.416], [8.786, 9.761, 6.861], [3.564, 5.352, 9.583], [6.623, 9.384, 8.285], [3.448, 2.837, 9.03], [7.683, 5.137, 8.692], [4.872, 8.267, 11.877], [4.848, 4.446, 7.413], [6.923, 8.059, 5.936], [3.56, 4.6, 5.16], [10.216, 6.358, 9.501], [4.934, 4.147, 11.549], [0.083, 6.417, 7.924], [1.576, 10.172, 9.411], [8.781, 2.547, 7.885], [7.375, 7.968, 10.405], [2.612, 5.053, 12.073], [0.551, 8.389, 11.328], [3.66, 8.876, 12.688], [0.452, 0.403, 5.758], [0.227, 4.878, 13.163], [10.4, 6.648, 6.314], [6.131, 1.59, 6.438], [0.714, 5.512, 10.446], [9.014, 7.348, 12.465], [1.228, 3.154, 5.363], [1.043, 5.588, 12.062], [7.602, 1.926, 6.998], [0.953, 1.858, 6.324], [10.168, 7.848, 10.089], [5.069, 4.354, 5.807], [8.758, 5.725, 9.716], [5.194, 9.287, 10.616], [7.129, 2.773, 11.499], [2.431, 1.623, 6.933], [10.278, 2.245, 7.378], [0.303, 0.738, 11.868], [8.112, 1.626, 10.848], [3.51, 1.493, 8.126], [5.62, 2.829, 5.486], [5.017, 1.381, 7.592], [7.591, 7.21, 11.876], [6.529, 4.267, 11.204], [8.871, 6.285, 5.828], [3.892, 5.349, 11.166], [0.928, 0.865, 10.316], [7.275, 6.494, 6.169], [7.086, 5.616, 11.875], [6.31, 9.005, 14.475], [2.263, 4.556, 7.424], [8.531, 4.134, 7.753], [7.304, 0.238, 10.537], [10.399, 9.663, 6.69], [6.222, 5.468, 5.414], [3.064, 0.186, 8.935], [10.436, 9.664, 12.054], [7.186, 9.444, 6.75], [9.258, 6.773, 17.803], [4.104, 10.364, 23.523], [4.203, 9.396, 19.862], [9.184, 8.072, 19.362], [9.34, 2.718, 21.521], [7.6, 7.924, 23.477], [7.606, 10.367, 23.526], [5.851, 3.965, 23.105], [5.81, 2.829, 19.347], [7.603, 1.307, 22.0], [0.619, 7.109, 19.726], [6.361, 3.721, 17.623], [4.102, 2.671, 23.472], [0.592, 0.598, 18.016], [4.106, 6.551, 21.999], [9.353, 0.187, 21.712], [3.874, 0.403, 16.066], [4.1, 5.114, 23.531], [0.472, 1.578, 19.795], [2.346, 2.711, 21.52], [0.606, 5.111, 23.535], [9.348, 7.965, 21.52], [5.855, 0.188, 21.708], [7.537, 6.79, 19.821], [9.002, 1.452, 17.855], [4.632, 5.034, 15.802], [2.56, 2.996, 19.484], [9.312, 4.222, 17.956], [0.944, 4.168, 19.278], [5.856, 9.216, 23.098], [5.849, 2.715, 21.517], [5.7, 7.986, 19.311], [7.601, 5.116, 23.535], [0.531, 5.632, 17.993], [2.395, 6.656, 17.691], [0.596, 2.669, 23.476], [9.35, 3.966, 23.11], [3.959, 0.162, 18.246], [5.855, 5.436, 21.715], [6.164, 2.583, 15.115], [7.603, 6.554, 22.005], [4.129, 6.785, 19.912], [7.522, 4.058, 19.752], [2.357, 9.213, 23.098], [0.607, 6.548, 22.003], [9.226, 2.89, 19.433], [4.184, 3.994, 19.238], [2.362, 7.96, 21.513], [7.596, 2.673, 23.478], [4.11, 7.922, 23.471], [9.354, 5.439, 21.723], [2.612, 7.986, 19.318], [4.103, 1.302, 21.998], [4.217, 6.911, 16.453], [2.053, 9.718, 18.324], [5.764, 10.458, 13.97], [0.718, 1.219, 16.008], [0.612, 7.919, 23.47], [9.961, 9.534, 18.38], [2.355, 5.433, 21.713], [9.354, 9.218, 23.103], [7.635, 1.507, 19.92], [0.536, 5.026, 16.152], [0.604, 10.36, 23.528], [7.551, 5.384, 18.12], [2.163, 0.588, 14.894], [1.614, 9.287, 14.492], [2.351, 0.185, 21.709], [0.602, 1.301, 22.002], [2.352, 3.965, 23.105], [5.927, 6.611, 17.734], [5.856, 7.964, 21.513], [7.785, 8.904, 14.938], [7.405, 9.26, 18.969], [4.068, 1.214, 11.79], [4.362, 8.571, 17.692], [4.125, 1.52, 19.891], [9.44, 6.985, 15.057], [9.159, 3.021, 15.623], [5.924, 0.988, 18.04], [2.446, 4.222, 14.84], [5.178, 8.074, 15.079], [2.467, 1.735, 17.948], [7.589, 5.105, 15.894], [6.095, 4.128, 15.942], [7.576, 0.45, 18.496], [3.652, 1.818, 14.025], [2.525, 8.044, 13.784], [2.858, 6.748, 14.789], [5.064, 1.252, 15.007]]}, "run_times": ["melt and quench of 2 cells with the learned potential PET-MAD, 64 runs (162 atoms): 2,515 to 5,271 s each on 4 vCPUs (AMD EPYC, Intel Xeon).", "r²SCAN relaxation, 128 runs (162 atoms): 84 to 915 s each on 16 vCPUs (AMD EPYC, Intel Xeon).", "HSE06 single point, 4 runs (162 atoms): 379 to 1,149 s each on 16 vCPUs (AMD EPYC, Intel Xeon)."]}